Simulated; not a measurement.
{"formula": "SrCu3Zr4O12", "space_group": "Im-3", "property": "relaxed structure and formation energy", "method": {"name": "r²SCAN+U (U = 3 eV on Cu)", "program": "dft", "known_error": "On oxides, oxysalts and halides of mono- and divalent Cu in our tests, each left out of the fit of its elements' energies, it missed measured formation enthalpies by 0.02 eV per atom on average. Its competing phases and elements may have used any of our builds. Put on one zero, their energies agreed within 0.13 meV per atom in nine of ten, but about one magnetic run in fifty ended in another state."}, "notes": ["A learned potential took the relaxation's first steps, and DFT finished it. No distortion of lower symmetry was looked for, except any that an order of spins or orbitals brings, so the crystal may be unstable against one.", "The hull is built from a list of measured and predicted phases of these elements, in the same method. Most of those were relaxed by a learned potential and then loosely by DFT, which in a few left the potential's cell as it was.", "The energies of the metals with a U, and of O₂, F₂ and Cl₂, each have a shift that is fitted to measured formation enthalpies.", "Our list of phases has no other structure of this formula, so none was compared.", "Its gap is called direct or indirect in the zone of the magnetic cell, which is twice as large as the crystal's primitive cell and folds its bands.", "In our tests on ten oxides and oxychlorides of divalent Cu, the gap in r²SCAN with a U missed measured ones by 0.4 eV on average, and was from 1.0 too narrow to 0.4 too wide.", "r²SCAN+U can choose the wrong magnetic order, or give one to a crystal that really has none."], "caution": "Some of these results are doubtful; see the notes after them.", "values": {"formation_energy_eV_per_atom": -2.838, "energy_above_hull_meV_per_atom": 58, "band_gap_eV": 2.17, "gap_is_direct": false, "least_direct_gap_eV": 2.26, "density_g_per_cm3": 5.83, "volume_Å3_per_atom": 11.89, "magnetic_order": "antiferromagnetic", "kind_of_order_is_decided_in_this_method": true, "net_moment_μB_per_formula_unit": 0.0, "dimensions_of_bonding": 3, "is_polar": false, "nearest_neighbours_Å": {"Cu–O": 1.99, "Zr–O": 2.1, "Sr–O": 2.75}, "neighbours": {"Sr": "12 O at 2.75 Å [SrO₁₂ icosahedron]", "Cu": "4 O at 1.99 Å [CuO₄ square, angles 83 to 97°]", "Zr": "6 O at 2.10 Å [ZrO₆ octahedron]", "O": "1 Cu at 1.99 Å, 2 Zr at 2.10 Å and 1 Sr at 2.75 Å"}, "shortest_distances_of_other_pairs_Å": {"Sr–Zr": 3.38, "Cu–Zr": 3.38, "Sr–Cu": 3.9, "Cu–Cu": 3.9, "Zr–Zr": 3.9}, "lowest_mixture_of_other_formulas": [{"formula": "Sr2Zr7O16", "space_group": "R-3", "share_of_atoms": 0.625, "formation_energy_eV_per_atom": -3.782, "structure_is_from": "the Materials Project"}, {"formula": "CuO", "space_group": "C2/c", "share_of_atoms": 0.3, "formation_energy_eV_per_atom": -0.813, "structure_is_from": "the Materials Project"}, {"formula": "ZrO2", "space_group": "P2_1/c", "share_of_atoms": 0.075, "formation_energy_eV_per_atom": -3.841, "structure_is_from": "the Materials Project"}], "energy_above_that_mixture_meV_per_atom": 58}, "structure": {"cell": {"a": 7.806}, "sites": [["Sr", "2a", 0, 0, 0], ["Cu", "6b", 0, 0.5, 0.5], ["Zr", "8c", 0.25, 0.25, 0.25], ["O", "24g", 0, 0.1693, 0.3096]], "relaxed_in": "r²SCAN+U (U = 3 eV on Cu)", "before_relaxation": {"source": "a calculated one from the Alexandria database", "space_group": "Im-3", "cell": {"a": 7.893}, "sites": [["Sr", "2a", 0, 0, 0], ["Cu", "6b", 0, 0.5, 0.5], ["Zr", "8c", 0.25, 0.25, 0.25], ["O", "24g", 0, 0.168, 0.3091]]}}, "notes_on_the_results": {"notes": ["Through its 12 O, Sr shares faces with 8 Zr, and edges with 6 Cu. Through its 4 O, Cu shares edges with 2 Sr, and corners with 8 Zr. Through its 6 O, Zr shares faces with 2 Sr, and corners with 6 Cu and 6 Zr (Zr–O–Zr 136°).", "The formation energy is relative to fcc Sr (ferromagnetic in r²SCAN, unlike the real metal; the moments lower that metal by about 8 meV per Sr atom), Cu's fitted energy, ω-Zr (not its usual form) and O₂'s fitted energy.", "Occupations of the d shells' natural orbitals, out of 1 for each spin, with U = 3 eV on Cu: Cu, majority 1.00 × 3, 0.99, 0.98 and minority 1.00 × 3, 0.98, 0.35.", "The electrons with a U may settle in several states, and this is the lowest that a search found in this cell."]}, "run_times": {"relaxation_and_ground_state": ["The learned potential PET-MAD, first guess at the structure, which DFT may not use (20 atoms): 14 s on 4 vCPUs (AMD EPYC).", "r²SCAN+U single point, 9 runs: from 6 s (20 atoms, 32 k-points, light settings) to 45 s (40 atoms, 16 k-points, spin-polarised, light settings) on 4 vCPUs (AMD EPYC), summing to 2.9 min.", "r²SCAN+U single point, 2 runs (spin-polarised): 9 s (20 atoms, 6×6×6 k-mesh) and 22 s (40 atoms, 108 k-points) on 16 vCPUs (AMD EPYC).", "r²SCAN+U search for the lowest filling of the orbitals, 2 runs (spin-polarised, light settings): 12 s (20 atoms, 3×3×3 k-mesh) and 18 s (40 atoms, 2×2×2 k-mesh) on 4 vCPUs (AMD EPYC).", "r²SCAN+U relaxation (20 atoms, 32 k-points, spin-polarised, 5 steps): 26 s on 4 vCPUs (AMD EPYC).", "r²SCAN+U single point with band energies, 2 runs (40 atoms, 108 k-points, spin-polarised): 39 s (bands at 24 k-points) and 41 s (bands at 23 k-points) on 16 vCPUs (AMD EPYC).", "Together these used 46 vCPU-minutes."]}}